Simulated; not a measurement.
{"formula": "Zn2GaPN4", "space_group": "I-4", "property": "relaxed structure and formation energy", "method": {"name": "r²SCAN", "program": "dft", "known_error": "On compounds other than oxides and halides in our tests, it missed measured formation enthalpies by 0.06 eV per atom and volumes by 1.6% on average. Its competing phases and elements may have used one too. Put on one zero, their energies agreed within 0.13 meV per atom in nine of ten, but about one magnetic run in fifty ended in another state."}, "notes": ["A learned potential took the relaxation's first steps, and DFT finished it. No distortion of lower symmetry was looked for, except any that an order of spins or orbitals brings, so the crystal may be unstable against one.", "The hull is built from a list of measured and predicted phases of these elements, in the same method. Most of those were relaxed by a learned potential and then loosely by DFT, which in a few left the potential's cell as it was.", "A label such as Zn1 counts that element's sites, in the structure's order.", "The gap in r²SCAN is typically 20 to 30% too narrow, by our tests."], "structure": {"cell": {"a": 4.471, "c": 8.479}, "sites": [["Zn", "2a", 0, 0, 0], ["Zn", "2c", 0, 0.5, 0.25], ["Ga", "2b", 0, 0, 0.5], ["P", "2d", 0, 0.5, 0.75], ["N", "8g", 0.2047, 0.7216, 0.6363]], "relaxed_in": "r²SCAN", "before_relaxation": {"source": "a calculated one from the Alexandria database", "space_group": "I-4", "cell": {"a": 4.518, "c": 8.56}, "sites": [["Zn", "2a", 0, 0, 0], ["Zn", "2c", 0, 0.5, 0.25], ["Ga", "2b", 0, 0, 0.5], ["P", "2d", 0, 0.5, 0.75], ["N", "8g", 0.2035, 0.721, 0.6365]]}}, "values": {"formation_energy_eV_per_atom": -0.595, "energy_above_hull_meV_per_atom": 12, "cohesive_energy_eV_per_atom": 4.14, "band_gap_eV": 2.87, "gap_is_direct": false, "least_direct_gap_eV": 3.39, "density_g_per_cm3": 5.63, "volume_Å3_per_atom": 10.6, "magnetic_order": "none", "dimensions_of_bonding": 3, "is_polar": false, "nearest_neighbours_Å": {"P–N": 1.66, "Ga–N": 1.93, "Zn–N": 2.02}, "neighbours": {"Zn1": "4 N at 2.02 Å [ZnN₄ tetrahedron]", "Zn2": "4 N at 2.05 Å [ZnN₄ tetrahedron, angles 103 to 124°]", "Ga": "4 N at 1.93 Å [GaN₄ tetrahedron]", "P": "4 N at 1.66 Å", "N": "1 P at 1.66 Å, 1 Ga at 1.93 Å and 2 Zn at 2.02 and 2.05 Å"}, "shortest_distances_of_other_pairs_Å": {"Zn–Zn": 3.08, "Zn–Ga": 3.08}, "lowest_mixture_of_other_formulas": [{"formula": "Zn2PN3", "space_group": "Cmc2_1", "share_of_atoms": 0.75, "formation_energy_eV_per_atom": -0.546, "structure_is_from": "the Materials Project"}, {"formula": "GaN", "space_group": "P6_3mc", "share_of_atoms": 0.25, "formation_energy_eV_per_atom": -0.653, "structure_is_from": "the Materials Project"}], "energy_above_that_mixture_meV_per_atom": -22}, "notes_on_the_results": {"notes": ["Through its 4 N, each Zn shares corners with 4 Zn (Zn–N–Zn 98°), 4 Ga and 4 P. Through its 4 N, Ga shares corners with 8 Zn and 4 P. Through its 4 N, P shares corners with 8 Zn and 4 Ga.", "The formation energy is relative to hcp Zn, α-Ga, black P (measured enthalpies usually start from red P or else from white P, which lies higher) and N₂ molecules.", "The crystal lies 12 meV per atom above another structure of this formula, one from our own calculations in space group Pc. That structure has a formation energy of −0.608 eV per atom and 10.6 Å³ per atom, and is listed with 16 atoms in its primitive cell. On its own mesh of k-points, that structure's gap is 3.0 eV in r²SCAN.", "The relaxed crystal is itself among the listed phases, one from our own calculations.", "No moments survive from a start with parallel spins.", "The band gap is indirect, from a point near k = (0.01, 0.57, 0) to Γ. The least direct gap lies at Γ. Here k is in the reciprocal axes of the conventional cell."]}, "run_times": {"relaxation_and_ground_state": ["The learned potential PET-MAD, first guess at the structure, which DFT may not use (8 atoms): 9 s on 4 vCPUs (AMD EPYC).", "r²SCAN single point, 2 runs (8 atoms): 5 s (5×5×5 k-mesh, spin-polarised) and 7 s (432 k-points) on 4 vCPUs (Intel Xeon 6975P-C).", "r²SCAN relaxation (8 atoms, 5×5×5 k-mesh, 5 steps): 7 s on 4 vCPUs (AMD EPYC).", "r²SCAN single point with band energies, 2 runs (8 atoms, 5×5×5 k-mesh): 4 s (bands at 13 k-points) and 12 s (bands at 98 k-points) on 4 vCPUs.", "Together these used 2.9 vCPU-minutes."]}}